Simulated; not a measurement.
{"formula": "Sr3IBr5", "space_group": "Cmmm", "property": "orbital make-up of the electronic states", "method": {"name": "r²SCAN+rVV10, with Löwdin's projections of the states", "program": "our DFT code", "known_error": "In our tests on 61 crystals, our DFT code and VASP agreed within 0.05 eV on a centre and 1 point on a share nine times in ten, but another choice of orbitals often changes a share by 10 to 60% of itself, and typically moves a centre by 0.1 eV, or by 0.3 for an early metal's d and 0.7 for a metal's p."}, "notes": ["Our DFT code projects the states on free atoms' orbitals, made orthogonal by Löwdin's method, and our own script averages over energy, so counts and shares are approximate.", "A shell's centre is the mean energy of the middle 80% of its filled states, over all its element's atoms, and its marks are the means around their 10% and 90% points. Its count includes its share of the bonds, so a formally empty shell has one too.", "Energies are from the valence-band top, and states are counted down to −17 eV. A shell may have gaps between its marks, so its centre is a mean and needn't be a level. Weight in a distant band can pull a mark far out, and the centre too.", "The shares of the highest filled and the lowest empty state are means over any states that are degenerate with them. Those within 0.3 eV can differ, since a flatter band nearby can outweigh that state.", "The empty d shell of Sr is projected on for the shares, and not for the counts.", "The d shell of Sr is wide enough to take in part of the neighbours' states, so its weight in the filled states can be too high.", "These states are calculated without spin–orbit coupling, which would split Br 4p and I 5p.", "The remaining notes are on the crystal's structure and ground state.", "The gap of a halide in r²SCAN+rVV10 is typically 25 to 35% too narrow, by our tests.", "With spin–orbit coupling a gap in r²SCAN+rVV10 is usually too narrow, so it needn't be nearer the real one than the gap without."], "caution": "Some of these results are doubtful; see the notes after them.", "values": {"filled_shells": {"I 5p": {"electrons_per_atom": 5.8, "centre_eV": -0.66, "lower_mark_eV": -1.7, "upper_mark_eV": -0.1}, "Br 4p": {"electrons_per_atom": 5.8, "centre_eV": -1.51, "lower_mark_eV": -2.3, "upper_mark_eV": -0.8}}, "shares_within_0.3_eV_of_the_valence_band_top_percent": {"I 5p": 79, "Br 4p": 17, "Sr 4d": 3, "the rest": 1}, "shares_within_0.3_eV_of_the_conduction_band_bottom_percent": {"Sr 4d": 12, "Br 4p": 2, "the rest": 86}, "shares_of_the_highest_filled_state_percent": {"I 5p": 65, "Br 4p": 32, "Sr 4d": 2}, "shares_of_the_lowest_empty_state_percent": {"Sr 4d": 7, "the rest": 93}}, "structure": {"cell": {"a": 9.908, "b": 30.892, "c": 4.689}, "sites": [["Sr", "2a", 0, 0, 0], ["Sr", "2c", 0.5, 0, 0.5], ["Sr", "4i", 0, 0.3375, 0], ["Sr", "4j", 0, 0.1773, 0.5], ["I", "4i", 0, 0.1044, 0], ["Br", "4h", 0.1962, 0, 0.5], ["Br", "4i", 0, 0.2388, 0], ["Br", "4i", 0, 0.4359, 0], ["Br", "8q", 0.1953, 0.3315, 0.5]], "relaxed_in": "r²SCAN+rVV10", "starting_structure": "a calculated one from the Alexandria database"}, "ground_state": {"method": "r²SCAN+rVV10", "program": "our DFT code", "energy_above_hull_meV_per_atom": 70, "magnetic_order": "none"}, "notes_on_the_results": {"notes": ["The rest of the states lies in shells that aren't named, such as most elements' outer s, or in no orbital, as between the atoms. At the conduction-band bottom it is so large that the named shells are a poor description. Most metals' empty p shells aren't projected on, so their neighbours' counts and shares take in part of that weight."]}, "run_times": {"this_property": ["Our DFT code, r²SCAN+rVV10 single point with density of states, 2 runs (18 atoms, 54 k-points, 432-point k-mesh for the density of states): 2.0 to 2.2 min each on 16 vCPUs (Intel Xeon).", "Of these, the runs added for the analysis of the shells (methods run: r²SCAN+rVV10) used 31 vCPU-minutes.", "Of these, the runs added for the analysis of the band edges (methods run: r²SCAN+rVV10) used 35 vCPU-minutes.", "A calculation may also rest on runs that weren't added for it."]}}